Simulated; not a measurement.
{"formula": "Ca4Ga3Ge", "space_group": "Pmm2", "property": "Bader charges", "method": {"name": "r²SCAN, with Bader's analysis of the density", "program": "our DFT code", "known_error": "In our tests on over 100 crystals, our DFT code's and VASP's mean charges of an element differed by 0.01 e in the median, and by about 0.3 e at most, in perchlorates, where our DFT code's match a calculation with all the electrons."}, "notes": ["Sites are numbered by element in the order of the structure's list, and are given only where an element's atoms differ by 0.05 e or more.", "A Bader charge is not an oxidation state: in a salt it's usually smaller, and in an alloy it also counts how the atoms share the space.", "Our own script averages the atoms' charges, and gives any maximum of the density on a bond between two like atoms of a non-metal or metalloid to those atoms.", "Electrons between the atoms, as in an electride, count as an atom's unless the density has a maximum there."], "values": {"mean_charges_e": {"Ca": 1.35, "Ga": -1.27, "Ge": -1.61}, "charges_of_unlike_sites_e": {"Ga1": -1.35, "Ga2": -1.12, "Ga3": -1.34}, "mean_basin_volumes_Å3": {"Ca": 16.0, "Ga": 35.3, "Ge": 37.4}}, "structure": {"cell": {"a": 4.211, "b": 4.452, "c": 11.047}, "sites": [["Ca", "1a", 0, 0, 0], ["Ca", "1b", 0, 0.5, 0.4995], ["Ca", "1c", 0.5, 0, 0.2792], ["Ca", "1d", 0.5, 0.5, 0.7833], ["Ga", "1a", 0, 0, 0.7048], ["Ga", "1b", 0, 0.5, 0.2087], ["Ga", "1c", 0.5, 0, 0.5771], ["Ge", "1d", 0.5, 0.5, 0.0691]], "relaxed_in": "r²SCAN", "starting_structure": "a calculated one from the Alexandria database"}, "ground_state": {"method": "r²SCAN", "program": "our DFT code", "energy_above_hull_meV_per_atom": 22, "magnetic_order": "none"}, "run_times": {"this_property": ["Our DFT code, r²SCAN single point with Bader charges (8 atoms, 432 k-points): 48 s on 4 vCPUs (AMD EPYC)."]}}